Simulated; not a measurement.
{"formula": "C", "space_group": "P6_3/mmc", "property": "Seebeck coefficient against doping and temperature", "of": {"carriers": "holes"}, "method": {"name": "Boltzmann equation at a constant relaxation time, on HSE06's bands with spin–orbit coupling, as our own script fitted them to its levels and r²SCAN's", "program": "The DFT code and BoltzTraP2 26.3.1", "known_error": "In our tests on five undoped semimetals at 300 K, it had the wrong sign in two, and missed the measured coefficients by 8 to 79 μV/K, while it gave another, Fe₂VAl, a false gap of about 1 eV. In our tests on 16 doped crystals with gaps under 1 eV in r²SCAN, it missed 66 measured coefficients by 20 μV/K in the median, and nine in ten by under 70."}, "notes": ["BoltzTraP2 interpolated the bands from 174 k-points that symmetry leaves distinct, and misses further points near the edges by about 24 meV.", "Each mass is that of one parabolic band with as many holes and the same conductivity or Seebeck coefficient. Those are of the holes alone, and count the undoped crystal's own among them.", "While one sign of carrier conducts, the coefficient depends on how the relaxation time changes with energy, and not on its length. The second set of values has scattering in proportion to the density of states, which in doped crystals missed measurements by more, nearly always falling short, and sometimes had the wrong sign. Among undoped semimetals it had the measured sign in CoSi, NbP, NbAs and TaAs, but on r²SCAN's bands not in Fe₂VAl.", "Doping only moves the Fermi level in the static crystal's bands, which is crude at 10²¹ per cm³. Phonon drag and polarons are left out, and whether the crystal can be so doped or so heated isn't calculated."], "caution": "Some of these results are doubtful; see the notes after them.", "values": {"seebeck_coefficient_microvolt_per_K": null}, "structure": {"cell": {"a": 2.455, "c": 6.679}, "sites": [["C", "2b", 0, 0, 0.25], ["C", "2c", "1/3", "2/3", 0.25]], "relaxed_in": "r²SCAN+rVV10", "starting_structure": "a measured one from the Crystallography Open Database"}, "ground_state": {"method": "r²SCAN+rVV10", "program": "dft", "energy_above_hull_meV_per_atom": 0, "magnetic_order": "none"}, "notes_on_the_results": {"notes": ["The interpolation misses further points near the edges by about 24 meV, which is more than our check allows. So the figures are only a guide, and aren't counted as this crystal's values.", "The bands are r²SCAN's, corrected by a fit to HSE06's own levels at 72 k-points. Near the edges the fit misses a point that is left out of it by about 1 meV, on average.", "The bands have an overlap of 0.04 eV, against an overlap of 0.04 eV in r²SCAN with spin–orbit coupling. A narrow gap or an overlap can change much with the method, and these results with it.", "Within 0.3 eV of their top, the valence bands have maxima at H (2 valleys, shared by 2 bands). Valleys with a barrier of under 15 meV between them count as one.", "If the real crystal has a gap, even HSE06 may leave it too narrow or closed, since the structure was relaxed without one, which can move the bonds that set it.", "The undoped crystal's own electrons and holes change the coefficient by 10 μV/K or more up to 10¹⁹ per cm³ at 300 K, up to 10²⁰ at 600 K and up to 10²⁰ at 900 K, and the second set's often at heavier doping and lower temperature too. Those values, of which some even have their sign reversed, hang on the overlap, and on giving electrons and holes the same relaxation time.", "The undoped values hang on the overlap, and the coefficient above all on the assumption that electrons and holes have the same relaxation time.", "A null Seebeck coefficient at one doping is where the Fermi level would lie over 0.5 eV beyond the overlap, which wasn't calculated.", "The values without an axis are for grains of all orientations side by side. It can conduct under 5% as well along c as it does at best, so the coefficient there is of little use, and a few carriers of the other sign can set it.", "The highest power factor is sought among the dopings of 10¹⁷ to 10²¹ per cm³ that give the coefficient the carriers' own sign, and leave the Fermi level within 0.5 eV of the overlap. At 300, 600 and 900 K its coefficient is under 100 μV/K in size, so the carriers' own conduction of heat would leave a poor thermoelectric.", "The remaining notes are on the crystal's structure and ground state.", "The ground state's bands, in r²SCAN+rVV10, touch or overlap only slightly, and that functional can close a real gap."]}, "run_times": {"this_property": ["r²SCAN single point, 2 runs (4 atoms): 1 s (324 k-points) and 3 s (7,290 k-points) on 4 vCPUs (Intel Xeon).", "r²SCAN single point with band energies, 4 runs (4 atoms, 1,536 k-points): from 2 s (bands at 20 k-points) to 6 s (bands at 1,314 k-points) on 4 vCPUs (Intel Xeon), summing to 13 s.", "r²SCAN+SOC single point with band energies, 5 runs (4 atoms, 1,734 k-points): from 8 s (bands at 30 k-points) to 11 s (bands at 37 k-points) on 4 vCPUs (Intel Xeon), summing to 46 s.", "Gaussian-process model of a hybrid's correction to the bands, 3 runs: 1 to 2 s each on 4 vCPUs (AMD EPYC), summing to 5 s.", "HSE06+SOC single point with band energies, 2 runs (4 atoms, 243 k-points, light settings): 52 s (bands at 20 k-points) and 79 s (bands at 28 k-points) on 16 vCPUs (Intel Xeon).", "BoltzTraP2, band interpolation and Boltzmann transport (4 atoms, 4 bands, 174 irreducible k-points): 73 s on 4 vCPUs (AMD EPYC).", "BoltzTraP2, band interpolation and search for valleys (4 atoms, 4 bands, 174 irreducible k-points): 64 s on 4 vCPUs (AMD EPYC).", "Together these used 49 vCPU-minutes."]}}